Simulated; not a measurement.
{"formula": "YInSe3", "space_group": "R3m", "property": "relaxed structure and formation energy", "method": {"name": "r²SCAN+rVV10", "program": "dft", "known_error": "On layered crystals in our tests, it missed measured formation enthalpies by 0.08 eV per atom and volumes by 1.9% on average. Its competing phases and elements may have used any of our builds. Put on one zero, their energies agreed within 0.13 meV per atom in nine of ten, but about one magnetic run in fifty ended in another state."}, "notes": ["A learned potential took the relaxation's first steps, and DFT finished it. No distortion of lower symmetry was looked for, except any that an order of spins or orbitals brings, so the crystal may be unstable against one.", "The hull is built from a list of measured and predicted phases of these elements, in the same method. Most of those were relaxed by a learned potential and then loosely by DFT, which in a few left the potential's cell as it was.", "In our tests the cohesive energies of 22 transition metals missed by 0.4 eV per atom on average, and a compound carries its elements' errors in proportion.", "A label such as Se1 counts that element's sites, in the structure's order.", "The formation energy is relative to hcp Y (ferromagnetic in r²SCAN+rVV10, unlike the real metal; the moments lower that metal by about 40 meV per Y atom), fcc In and trigonal Se.", "Our list of phases has no other structure of this formula, so none was compared."], "caution": "Some of these results are doubtful; see the notes after them.", "values": {"formation_energy_eV_per_atom": -1.407, "energy_above_hull_meV_per_atom": 26, "cohesive_energy_eV_per_atom": 4.43, "band_gap_eV": 1.07, "gap_is_direct": true, "least_direct_gap_eV": 1.07, "density_g_per_cm3": 5.12, "volume_Å3_per_atom": 28.61, "magnetic_order": "none", "dimensions_of_bonding": 2, "is_polar": true, "nearest_neighbours_Å": {"In–Se": 2.54, "Y–Se": 2.78}, "neighbours": {"Y": "6 Se (3 at 2.78 and 3 at 2.92 Å) [YSe₆ octahedron, angles 87 to 96°]", "In": "4 Se (1 at 2.54 and 3 at 2.64 Å) [InSe₄ tetrahedron, angles 103 to 115°]", "Se1": "1 In at 2.54 Å and 3 Y at 2.92 Å", "Se2": "3 In at 2.64 Å", "Se3": "3 Y at 2.78 Å"}, "lowest_mixture_of_other_formulas": [{"formula": "In2Se3", "space_group": "I4_1/amd", "share_of_atoms": 0.5, "formation_energy_eV_per_atom": -0.674, "structure_is_by_analogy": true}, {"formula": "Y2Se3", "space_group": "Fddd", "share_of_atoms": 0.5, "formation_energy_eV_per_atom": -2.192, "structure_is_from": "the Materials Project"}], "energy_above_that_mixture_meV_per_atom": 26}, "structure": {"cell": {"a": 4.138, "c": 28.933}, "sites": [["Y", "3a", 0, 0, 0], ["In", "3a", 0, 0, 0.1876], ["Se", "3a", 0, 0, 0.2752], ["Se", "3a", 0, 0, 0.4822], ["Se", "3a", 0, 0, 0.7157]], "relaxed_in": "r²SCAN+rVV10", "before_relaxation": {"source": "a calculated one from the Open Quantum Materials Database", "space_group": "R3m", "cell": {"a": 4.183, "c": 29.889}, "sites": [["Y", "3a", 0, 0, 0], ["In", "3a", 0, 0, 0.1911], ["Se", "3a", 0, 0, 0.2768], ["Se", "3a", 0, 0, 0.4858], ["Se", "3a", 0, 0, 0.7137]]}}, "notes_on_the_results": {"notes": ["Through its 6 Se, Y shares edges with 6 Y, and corners with 3 In. Through its 4 Se, In shares corners with 3 Y and 6 In (In–Se–In 103°).", "The strongest bonds, judged by their lengths, form layers, and the shortest contact between those is Se–Se at 3.75 Å.", "No moments survive from a start with parallel spins.", "The band gap is direct, at Γ.", "At its size, the gap in r²SCAN+rVV10 is typically 20 to 40% too narrow, by our tests, and can be under half the real one."]}, "run_times": {"relaxation_and_ground_state": ["The learned potential PET-MAD, first guess at the structure, which DFT may not use (5 atoms): 10 s on 4 vCPUs (Intel Xeon).", "r²SCAN+rVV10 single point (5 atoms, 100 k-points, spin-polarised): 9 s on 4 vCPUs (Intel Xeon 6975P-C).", "r²SCAN+rVV10 relaxation, 2 runs (5 atoms): 10 s (121 k-points, 7 steps) and 21 s (338 k-points, 2 steps) on 4 vCPUs.", "r²SCAN+rVV10 single point with band energies, 2 runs (5 atoms, 100 k-points): 15 s (bands at 3 k-points) and 22 s (bands at 59 k-points) on 4 vCPUs (AMD EPYC 7R43).", "Together these used 5.8 vCPU-minutes."]}}